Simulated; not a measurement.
{"material": "amorphous SiO₂/largely crystalline HfO₂ with an oxide layer of 50% V and 50% Y, at 3.6×10¹⁴ cations/cm²", "family": "thinner and thicker dipole layers between amorphous silica and largely crystalline hafnia", "design": {"dopant": "V", "codopant": "Y", "share": 50, "cations": 4}, "added_cations_1e14_per_cm2": {"V": 1.81, "Y": 1.81}, "method": "Learned potentials made this structure. NEP89 quenched the two films, and PET-MAD relaxed them, and then, with every mass set to 25 u, melted the middle of the stack at 5000 K, held it at 3200 K for 4.5 ps, cooled it to 1400 K in 9 ps and then to 100 K, and relaxed it. r²SCAN at 500 eV (PAW, Γ point, dipole correction) then relaxed it for up to 12 steps, towards 0.12 eV/Å. Atoms tagged 0 stayed where the potentials put them, and those tagged 2 moved as one body. The undoped stacks' and crystalline oxides' values were calculated beforehand in the DFT code, with the same PAW files. A threshold shift is the vacuum step of a blank, which is the same stack with a layer of HfO₂, less this stack's. The blank's layer has as many cations as this one. What HSE06 adds to the blank is taken from a blank with eight. No cell was tested for whether bonds still join the silica to the hafnia.", "check_against_measurements": "At this dose the method failed its check. With La, Al and Y, mean shifts from the blank were 0.165 V off, where predicting no shift gives 0.166, though the three came out in the measured order. From the stack with no layer, which wasn't the check's zero, they were 0.05 V off. The measured values were interpolated or scaled from other doses, and the other elements and quantities are unchecked at this one. No measured shift was compared for V. Measured with Y alone, in other stacks: −0.14 V for 0.1 nm of its oxide, and −0.22 V for 0.7 nm (Zheng et al., IEEE Transactions on Electron Devices, 2022).", "limits": "There is no silicon channel, gate metal or fixed charge, and the layer was put at the interface by hand. The potentials have no explicit long-range electrostatics. PET-MAD's energies favour large dipoles more than r²SCAN's do, so it probably exaggerates differences between layers. The slab's free faces can set its gap. The melt's height is fixed by an assumed volume for each oxide, which the added thickness mostly repeats.", "note": "This is one small glass. Its step scatters from glass to glass by 0.6 to 1.2 V, depending on the layer, so only the mean of many is a prediction. A state's shares are as the DFT code divides it among the atoms, and another division would give other shares.", "zero_of_the_shifts": "The blank only adds HfO₂ to HfO₂, which should shift nothing, yet its vacuum step lies 0.21 ± 0.05 V from that of the stack with no layer, for an unknown cause. So the zero of these shifts is unsure by about that much, and those from the blank were mostly more negative than the measured ones. This layer's mean shift is negative from the blank and positive from the stack with no layer, so the calculation doesn't show which way it moves a threshold.", "threshold_shift_of_all_cells_V": {"mean": -0.202, "standard_error": 0.075, "cells": 128, "mean_from_the_stack_with_no_layer": 0.011}, "r2SCAN": {"vacuum_step_hafnia_less_silica_eV": -1.456, "slab_gap_eV": 2.558, "highest_filled_state_shares": {"Si": 0.0, "O": 0.95, "Hf": 0.05, "V": 0.0, "Y": 0.0}, "lowest_empty_state_shares": {"Si": 0.01, "O": 0.28, "Hf": 0.01, "V": 0.68, "Y": 0.01}, "threshold_shift_V": -0.759, "largest_force_left_eV_per_angstrom": 0.103, "dopants": {"V": {"effective_coordination_number": 3.56, "oxygen_bond_angstrom": 1.711, "share_of_its_oxygens_on_Si": 0.5, "share_of_its_oxygens_on_Hf": 0.25}, "Y": {"effective_coordination_number": 4.66, "oxygen_bond_angstrom": 2.239, "share_of_its_oxygens_on_Si": 0.45, "share_of_its_oxygens_on_Hf": 0.73}}, "Si_O_Si_bridges": 42, "oxygens_on_one_Si": 12, "O_O_bonds": 0}, "structure_from_the_learned_potentials": {"cell_angstrom": [10.5, 10.5, 28.0], "elements": "Si O Si Si Si O O Si O O Si O O O O O Si O Si O O O O Si O Si Si O O O O Si O O O Si Si Si O O O Si Si Si Si O Si O O O O O O Si O O Si O O O O O O O O O Si O O Si O O Hf Hf O O O O Hf O Hf O O O O O O O Hf O O O O Hf Hf O O O Hf Hf O O Hf Hf O O O Hf O O O O O O O Hf Hf O Hf O O O O O O O O Hf O Hf O Hf Hf O O Hf O Hf O Hf O Hf Hf O O V O O O Y V O O O Y O", "tags": "000101000001100001110101011000110100001110110110101011000011010011101011212221211122111211212222122122212211221122212211112211121211211221221111111111111111", "positions_angstrom": [[4.517, 4.554, 6.143], [3.075, 4.313, 6.837], [4.161, 9.939, 6.16], [6.08, 8.399, 11.784], [8.043, 7.101, 6.226], [4.11, 0.578, 10.22], [4.951, 3.144, 5.487], [3.866, 0.668, 8.641], [1.1, 3.578, 8.503], [8.564, 9.489, 8.592], [5.426, 1.963, 6.504], [9.185, 0.277, 10.98], [8.446, 2.556, 12.088], [9.339, 2.092, 8.231], [1.422, 2.11, 6.396], [8.844, 5.83, 5.629], [1.598, 0.598, 6.977], [5.692, 9.327, 13.042], [3.864, 1.283, 11.653], [7.142, 9.085, 10.782], [9.036, 8.365, 6.288], [4.661, 4.998, 11.788], [6.899, 2.22, 7.069], [6.353, 7.139, 16.057], [2.257, 0.732, 8.455], [5.353, 6.249, 11.078], [8.651, 9.428, 10.223], [7.51, 6.721, 7.724], [4.508, 1.939, 7.858], [8.569, 0.456, 6.335], [0.612, 6.526, 12.072], [10.342, 7.955, 12.119], [5.689, 4.797, 7.25], [4.068, 3.075, 13.778], [2.621, 10.382, 5.941], [6.006, 6.187, 8.022], [9.541, 4.578, 6.345], [8.461, 1.982, 6.85], [4.733, 7.786, 11.024], [5.821, 5.889, 9.594], [9.694, 8.26, 10.665], [9.264, 9.726, 7.124], [3.64, 3.95, 12.512], [0.916, 5.388, 13.181], [1.624, 3.633, 6.95], [2.929, 0.456, 12.699], [8.972, 1.065, 12.407], [5.227, 0.574, 5.689], [6.535, 6.82, 12.133], [0.638, 4.596, 6.086], [2.519, 5.023, 13.068], [5.017, 7.252, 7.302], [1.036, 9.064, 12.459], [6.15, 0.384, 13.303], [9.304, 4.631, 7.979], [4.519, 5.859, 5.152], [5.155, 7.275, 5.675], [0.322, 10.137, 7.169], [6.658, 3.99, 13.809], [5.373, 1.325, 12.271], [6.736, 7.377, 5.291], [6.037, 6.444, 14.659], [4.384, 8.617, 5.254], [4.37, 9.854, 7.8], [9.284, 8.053, 13.311], [9.84, 3.791, 10.383], [9.262, 3.916, 11.866], [8.979, 3.137, 5.828], [0.835, 6.01, 14.696], [10.008, 3.449, 8.864], [3.277, 2.796, 11.416], [0.061, 4.081, 12.832], [3.678, 2.912, 21.328], [1.953, 6.884, 18.618], [8.921, 1.501, 20.842], [3.68, 1.539, 22.802], [1.931, 4.03, 21.025], [9.645, 6.897, 16.796], [0.179, 2.915, 21.323], [8.848, 0.045, 15.671], [5.647, 1.657, 18.692], [1.493, 5.17, 17.636], [5.427, 1.501, 20.842], [3.676, 6.799, 22.773], [2.322, 10.151, 18.325], [2.481, 2.231, 16.927], [8.947, 2.887, 16.358], [1.933, 9.286, 21.014], [5.372, 6.94, 18.727], [3.417, 0.19, 15.484], [7.179, 4.36, 22.846], [3.906, 5.566, 18.754], [3.675, 4.357, 22.848], [0.182, 8.169, 21.294], [5.427, 5.508, 22.411], [8.927, 4.027, 21.031], [5.167, 2.648, 17.044], [3.684, 9.596, 22.832], [8.932, 0.245, 22.419], [10.351, 1.562, 15.491], [5.426, 4.027, 21.036], [0.181, 4.36, 22.84], [7.181, 8.166, 21.298], [3.2, 4.029, 17.703], [0.178, 6.799, 22.766], [5.424, 6.754, 20.82], [10.487, 1.108, 17.519], [8.837, 6.633, 18.587], [5.436, 9.284, 21.017], [1.931, 6.759, 20.816], [0.142, 7.593, 19.139], [0.678, 3.364, 15.392], [7.176, 1.542, 22.803], [0.183, 9.597, 22.832], [0.181, 1.541, 22.793], [8.943, 2.529, 18.341], [3.683, 8.167, 21.295], [7.176, 6.8, 22.774], [4.051, 2.114, 15.492], [3.716, 4.498, 15.913], [8.6, 5.377, 14.844], [10.157, 1.191, 13.467], [8.923, 6.756, 20.816], [7.185, 9.596, 22.837], [7.095, 2.97, 19.235], [3.727, 8.086, 19.098], [7.531, 0.937, 17.964], [1.93, 5.508, 22.404], [7.32, 8.46, 15.952], [7.176, 2.913, 21.329], [9.162, 4.704, 18.148], [7.023, 10.449, 16.34], [8.928, 5.507, 22.406], [2.282, 7.724, 16.809], [7.198, 7.809, 19.198], [5.434, 0.245, 22.421], [1.934, 1.503, 20.84], [10.038, 4.787, 16.187], [8.931, 9.284, 21.014], [1.934, 0.245, 22.418], [5.258, 10.355, 17.629], [1.659, 1.442, 18.622], [3.515, 9.414, 17.014], [4.896, 7.674, 16.671], [0.246, 2.821, 19.271], [2.088, 9.704, 13.69], [3.65, 2.563, 19.194], [8.311, 5.173, 12.132], [7.723, 0.321, 13.113], [9.674, 8.508, 15.324], [7.345, 5.396, 13.676], [5.897, 0.862, 14.861], [0.959, 9.981, 14.99], [3.008, 8.372, 14.079], [3.049, 6.39, 15.181], [6.812, 6.212, 17.326]]}, "structure_after_r2SCAN": {"cell_angstrom": [10.5, 10.5, 28.0], "elements": "Si O Si Si Si O O Si O O Si O O O O O Si O Si O O O O Si O Si Si O O O O Si O O O Si Si Si O O O Si Si Si Si O Si O O O O O O Si O O Si O O O O O O O O O Si O O Si O O Hf Hf O O O O Hf O Hf O O O O O O O Hf O O O O Hf Hf O O O Hf Hf O O Hf Hf O O O Hf O O O O O O O Hf Hf O Hf O O O O O O O O Hf O Hf O Hf Hf O O Hf O Hf O Hf O Hf Hf O O V O O O Y V O O O Y O", "tags": "000101000001100001110101011000110100001110110110101011000011010011101011212221211122111211212222122122212211221122212211112211121211211221221111111111111111", "positions_angstrom": [[4.517, 4.554, 6.143], [3.075, 4.313, 6.837], [4.161, 9.939, 6.16], [6.104, 8.39, 11.765], [8.043, 7.101, 6.226], [4.153, 0.547, 10.206], [4.951, 3.144, 5.487], [3.866, 0.668, 8.641], [1.1, 3.578, 8.503], [8.564, 9.489, 8.592], [5.426, 1.963, 6.504], [9.227, 0.266, 10.95], [8.479, 2.529, 12.102], [9.339, 2.092, 8.231], [1.422, 2.11, 6.396], [8.844, 5.83, 5.629], [1.598, 0.598, 6.977], [5.731, 9.31, 13.034], [3.936, 1.271, 11.631], [7.159, 9.088, 10.768], [9.036, 8.365, 6.288], [4.729, 4.973, 11.796], [6.899, 2.22, 7.069], [6.432, 7.11, 16.029], [2.257, 0.732, 8.455], [5.382, 6.239, 11.079], [8.673, 9.416, 10.216], [7.51, 6.721, 7.724], [4.508, 1.939, 7.858], [8.569, 0.456, 6.335], [0.663, 6.516, 12.029], [10.39, 7.944, 12.084], [5.689, 4.797, 7.25], [4.092, 3.021, 13.734], [2.621, 10.382, 5.941], [6.006, 6.187, 8.022], [9.541, 4.578, 6.345], [8.461, 1.982, 6.85], [4.748, 7.768, 11.033], [5.827, 5.882, 9.589], [9.701, 8.231, 10.643], [9.264, 9.726, 7.124], [3.686, 3.92, 12.481], [0.965, 5.381, 13.141], [1.624, 3.633, 6.95], [3.0, 0.442, 12.67], [9.03, 1.038, 12.384], [5.227, 0.574, 5.689], [6.58, 6.817, 12.106], [0.638, 4.596, 6.086], [2.558, 4.988, 13.012], [5.017, 7.252, 7.302], [1.077, 9.073, 12.382], [6.221, 0.36, 13.27], [9.304, 4.631, 7.979], [4.519, 5.859, 5.152], [5.155, 7.275, 5.675], [0.322, 10.137, 7.169], [6.701, 3.968, 13.825], [5.454, 1.301, 12.23], [6.736, 7.377, 5.291], [6.104, 6.441, 14.62], [4.384, 8.617, 5.254], [4.37, 9.854, 7.8], [9.354, 8.029, 13.294], [9.856, 3.768, 10.386], [9.282, 3.892, 11.868], [8.979, 3.137, 5.828], [0.911, 5.996, 14.657], [10.008, 3.449, 8.864], [3.346, 2.778, 11.367], [0.081, 4.082, 12.826], [3.778, 2.861, 21.278], [2.053, 6.847, 18.565], [9.021, 1.45, 20.793], [3.78, 1.488, 22.753], [2.031, 3.979, 20.976], [9.736, 6.863, 16.757], [0.279, 2.864, 21.274], [8.934, 0.024, 15.634], [5.739, 1.622, 18.644], [1.589, 5.14, 17.57], [5.526, 1.45, 20.792], [3.776, 6.748, 22.724], [2.39, 10.113, 18.26], [2.583, 2.183, 16.866], [9.045, 2.864, 16.315], [2.033, 9.235, 20.964], [5.458, 6.888, 18.686], [3.503, 0.13, 15.421], [7.278, 4.309, 22.797], [3.998, 5.517, 18.699], [3.775, 4.306, 22.799], [0.281, 8.119, 21.245], [5.526, 5.457, 22.362], [9.027, 3.976, 20.982], [5.253, 2.616, 17.002], [3.784, 9.545, 22.783], [9.031, 0.194, 22.37], [10.446, 1.541, 15.456], [5.526, 3.976, 20.987], [0.28, 4.309, 22.791], [7.281, 8.115, 21.249], [3.291, 3.997, 17.628], [0.278, 6.748, 22.716], [5.524, 6.704, 20.77], [10.587, 1.073, 17.472], [8.936, 6.596, 18.548], [5.536, 9.233, 20.967], [2.03, 6.708, 20.766], [0.244, 7.546, 19.089], [0.778, 3.343, 15.354], [7.276, 1.491, 22.754], [0.282, 9.546, 22.783], [0.28, 1.49, 22.744], [9.043, 2.495, 18.299], [3.782, 8.116, 21.246], [7.276, 6.749, 22.725], [4.155, 2.055, 15.448], [3.829, 4.479, 15.855], [8.672, 5.347, 14.801], [10.226, 1.173, 13.43], [9.022, 6.705, 20.767], [7.285, 9.546, 22.788], [7.19, 2.926, 19.188], [3.827, 8.046, 19.045], [7.626, 0.907, 17.914], [2.03, 5.457, 22.355], [7.411, 8.422, 15.942], [7.276, 2.862, 21.28], [9.262, 4.673, 18.113], [7.118, 10.412, 16.305], [9.028, 5.456, 22.357], [2.372, 7.695, 16.761], [7.292, 7.769, 19.15], [5.533, 0.194, 22.371], [2.034, 1.452, 20.791], [10.125, 4.758, 16.149], [9.031, 9.234, 20.965], [2.034, 0.194, 22.369], [5.345, 10.33, 17.589], [1.77, 1.408, 18.579], [3.605, 9.38, 16.974], [4.977, 7.646, 16.626], [0.352, 2.785, 19.218], [2.149, 9.668, 13.623], [3.735, 2.521, 19.14], [8.326, 5.148, 12.112], [7.792, 0.271, 13.085], [9.762, 8.483, 15.302], [7.39, 5.374, 13.666], [5.983, 0.84, 14.829], [1.046, 9.947, 14.935], [3.036, 8.308, 13.976], [3.13, 6.366, 15.142], [6.878, 6.159, 17.28]]}, "run_times": ["melt and quench of 2 cells with the learned potential PET-MAD, 64 runs (156 atoms): 1,928 to 7,287 s each on 4 vCPUs (AMD EPYC, Intel Xeon).", "r²SCAN relaxation, 128 runs (156 atoms): 80 to 894 s each on 16 vCPUs (AMD EPYC, Intel Xeon).", "HSE06 single point, 4 runs (156 atoms): 507 to 569 s each on 16 vCPUs (AMD EPYC)."]}